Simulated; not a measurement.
{"formula": "CeHTe", "space_group": "P-6m2", "property": "effective masses", "method": {"name": "r²SCAN without spin–orbit coupling or phonons, as the bare bands' conductivity masses, averaged over each edge's carriers at 300 K", "program": "The DFT code and BoltzTraP2 26.3.1", "known_error": "We have no test on magnets or on bands as narrow as its holes', whose masses depend strongly on the functional, and whose real carriers often hop as small polarons."}, "notes": ["A carrier's mass is the harmonic mean over directions.", "The distance to the next band is the least at one k-point, among the states within 0.1 eV of the edge.", "The masses are averaged over magnetic domains.", "Spin–orbit coupling on its heavy atoms can change the masses markedly.", "The moments are held in their order, which a real crystal may have lost at 300 K. Another order, even of nearly the same energy, can halve or double a heavy mass.", "The magnetic cell is 4 times as large as the crystal's primitive cell. That folds the bands, so the next band can be the same one, brought from another wavevector.", "The remaining notes are on the crystal's structure and ground state.", "r²SCAN leaves the 4f electron of trivalent Ce at the Fermi level, which can make an insulator a metal. A partly filled 4f shell has several states in r²SCAN, and a calculation can end in one that is up to 0.1 eV per atom above the lowest.", "Beside the open 4f shell of trivalent Ce, Eu or Yb, the gap in r²SCAN usually opens at the 4f levels, and was 4 to 8 times too narrow in our tests on five oxides.", "r²SCAN can choose the wrong magnetic order, or give one to a crystal that really has none."], "caution": "Some of these results are doubtful; see the notes after them.", "values": {"electron_mass_mₑ": 2.1, "electron_masses_by_direction_mₑ": {"in the ab plane": 2.1, "along c": 2.3}, "electron_density_of_states_mass_mₑ": 1.4, "effective_density_of_conduction_states_at_300_K_per_cm3": 4.1e+19, "distance_to_the_next_conduction_band_of_its_spin_eV": 0.04, "hole_mass_mₑ": 16, "hole_masses_by_direction_mₑ": {"in the ab plane": 32, "along c": 8.2}, "hole_density_of_states_mass_mₑ": 11, "effective_density_of_valence_states_at_300_K_per_cm3": 8.9e+20, "distance_to_the_next_valence_band_of_its_spin_eV": 0.0}, "structure": {"cell": {"a": 4.183, "c": 4.402}, "sites": [["Ce", "1a", 0, 0, 0], ["H", "1c", "1/3", "2/3", 0], ["Te", "1f", "2/3", "1/3", 0.5]], "relaxed_in": "r²SCAN", "starting_structure": "a calculated one from the Alexandria database"}, "ground_state": {"method": "r²SCAN", "program": "dft", "energy_above_hull_meV_per_atom": 0, "magnetic_order": "antiferromagnetic", "kind_of_order_is_decided_in_this_method": false}, "notes_on_the_results": {"notes": ["The gap of these bands, 0.64 eV, is well under HSE06's, 2.16, so their edges may be other states than the real ones, or have other shapes.", "The conduction band may be cerium's 4f, which r²SCAN misplaces.", "The remaining notes are on the crystal's structure and ground state.", "Learned potentials relaxed some other structures of this formula and put them higher, and DFT didn't calculate them, so one may still be lower.", "The magnetic order is undecided, since the states that were compared may fill their orbitals differently."]}, "run_times": {"this_property": ["r²SCAN single point with band energies, 6 runs (12 atoms, 144 k-points, spin-polarised): from 23 s (bands at 4 k-points) to 2.6 min (bands at 320 k-points) on 16 vCPUs, summing to 7.6 min.", "BoltzTraP2, band interpolation and Boltzmann transport (12 atoms, 18 bands, 150 irreducible k-points): 21 s on 4 vCPUs (AMD EPYC).", "Together these used 2.0 vCPU-hours."]}}